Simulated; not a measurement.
{"formula": "Ca2Ti3O8", "space_group": "C2/m", "property": "surface energy and band edges", "of": {"face": "(1 0 0)", "termination": "Ca, with 4 O at 1.28 Å beneath it as cut"}, "method": {"name": "r²SCAN on a slab, with HSE06 for the band edges that are marked so", "program": "dft", "known_error": "In our tests on ten faces, ionisation energies were on average 0.4 eV off in HSE06 and 0.8 in r²SCAN, and up to 1.1 and 1.7 too low (MgO), and seven faces' affinities 0.3 and 0.4 eV off on average, and up to 0.9 and 1.2; the surface energy is untested."}, "notes": ["The cut breaks 19.6 Ca–O (2.37 to 2.42 Å) bonds per nm², for the two new faces together.", "The slab is bare and stoichiometric. A learned potential (PET-OMat) chose its cut and starting positions, from which r²SCAN relaxed it, with its middle held. A reconstruction may have been missed.", "The remaining notes are on the crystal's structure and ground state.", "In a wide-gap oxide of Ti, V, Nb, Ta, Mo or W, the gap in r²SCAN is typically 0 to 15% below the measured edge of absorption, by our tests."], "values": {"surface_energy_J_per_m2": 1.09, "ionisation_energy_eV": 3.81, "electron_affinity_eV": 0.57, "ionisation_energy_hse06_eV": 4.49, "electron_affinity_hse06_eV": 0.08, "tensile_surface_stress_averaged_over_directions_N_per_m": -1.1, "outer_atoms_move_out_from_slab_middle_A": {"Ca": -0.4}}, "structure": {"cell": {"a": 11.134, "b": 6.07, "c": 5.05, "beta": 110.51}, "sites": [["Ca", "4i", 0.2747, 0, 0.8382], ["Ti", "2a", 0, 0, 0], ["Ti", "4h", 0, 0.2662, 0.5], ["O", "4i", 0.0994, 0, 0.4054], ["O", "4i", 0.3965, 0, 0.548], ["O", "8j", 0.1037, 0.2201, 0.8933]], "relaxed_in": "r²SCAN", "starting_structure": "a calculated one from the Materials Project", "slab": {"atoms": 39, "thickness_A": 15.6, "surface_cell": {"a": 5.05, "b": 6.07, "gamma": 90.0}}}, "ground_state": {"method": "r²SCAN", "program": "dft", "energy_above_hull_meV_per_atom": 9, "magnetic_order": "none"}, "run_times": {"this_property": ["The learned potential PET-OMat, first guess at the structure, which DFT may not use (13 atoms): 10 s on 4 vCPUs (AMD EPYC).", "The learned potential PET-OMat, screening and relaxations of candidate slabs, 3 runs (at most 128 atoms): from 60 s (1 face) to 5.6 min (16 faces) on 16 vCPUs, summing to 7.7 min.", "r²SCAN relaxation in a fixed cell (52 atoms, 9 k-points, cell with vacuum, 6 steps): 23 s on 16 vCPUs (AMD EPYC).", "r²SCAN single point, 2 runs: 25 s (52 atoms, 9 k-points, cell with vacuum) and 31 s (13 atoms, 81 k-points) on 4 vCPUs (AMD EPYC).", "r²SCAN relaxation in a fixed cell, 5 runs (cell with vacuum): from 16 s (26 atoms, 12 k-points, 5 steps) to 58 s (78 atoms, 9 k-points, 5 steps) on 16 vCPUs (Intel Xeon), summing to 2.4 min.", "r²SCAN single point, 5 runs (cell with vacuum): from 15 s (26 atoms, 16 k-points) to 45 s (39 atoms, 16 k-points) on 16 vCPUs (Intel Xeon), summing to 2.5 min.", "r²SCAN single point, 5 runs: from 14 s (13 atoms, 80 k-points) to 61 s (26 atoms, 16 k-points, cell with vacuum) on 4 vCPUs (Intel Xeon), summing to 2.5 min.", "r²SCAN single point with band energies, 3 runs (cell with vacuum): from 35 s (39 atoms, 16 k-points, bands at 22 k-points) to 67 s (78 atoms, 9 k-points, bands at 20 k-points) on 16 vCPUs (Intel Xeon), summing to 2.6 min.", "r²SCAN single point with band energies, 2 runs (13 atoms, bands at 1 k-point): 6 s (32 k-points) and 7 s (48 k-points) on 4 vCPUs (Intel Xeon).", "HSE06 single point with band energies (13 atoms, 32 k-points, bands at 7 k-points): 22 s on 16 vCPUs (Intel Xeon).", "HSE06 single point, 3 runs (cell with vacuum): from 22 s (26 atoms, 6 k-points) to 1.7 min (52 atoms, 4 k-points) on 16 vCPUs (Intel Xeon), summing to 2.8 min.", "Together these used 5.3 vCPU-hours.", "These runs were for 3 cuts of its faces together."]}}